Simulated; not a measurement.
{"title": "A matched pair for the selective deposition of HfO₂: HfCl₄, with IiPr as the inhibitor, on W(110) and on SiO₂", "precursor": "HfCl₄ [hafnium tetrachloride]", "inhibitor": "IiPr [1,3-diisopropylimidazol-2-ylidene]", "series": ["Selective deposition: HfCl₄ [hafnium tetrachloride], after each inhibitor, on two surfaces. The first is bare W(110), and the second is amorphous SiO₂ with 4.1 OH per nm²"], "method": "Plane-wave PAW DFT, on periodic slabs. Learned potentials quenched any glass and proposed the poses and paths, and r²SCAN+rVV10 refined the lowest, so it gives the structures, bond lengths and charges. The other functionals' energies are single points on those structures, with hybrids only where the slab has a gap. A lower pose or path may exist, and only a few sorts of first reaction were searched. On a layer those were up to three sorts at what is left of the surface, and one attack on the inhibitor.", "known_errors": "Such calculations failed our test of whether they predict a measured selectivity. A kinetic rule, which we fixed beforehand, turned their energies into a call of growth on one surface, on the other, or with no selectivity. It was right for 22 of 50 published cases (44%), where always saying “no selectivity” is right for 25. Of the 25 selective cases it got 6 and had 3 backwards, and it called 9 of the other 25 selective. Where all the functionals agreed it was right for 19 of 38. On 24 further cases it got 11, as does that same guess. This tests the slabs, the energies and that rule together, and says nothing of any one energy's accuracy. The simpler comparisons of rates that are given here weren't tested themselves, and neither they nor the methods' agreement should be read as a forecast of whether or where a film grows. Each surface is one small, ideal patch, which is taken to stay as it is. A rate is that of the most reactive site that was found, however scarce, so a face with few such sites can seem as reactive as one with many. Steps, grain boundaries, dirt, later reactions, the precursor's decomposition in the gas and the growth of nuclei are left out, so a ratio of first steps' rates isn't a film's selectivity. This method's transition states missed our check against measurements: r²SCAN+rVV10 put 18 of 19, mostly of small molecules on silicon and metals, lower against the gas than experiments do, and was off by 0.38 eV on average (76% of their mean size, or 3.7 decades in a rate at 250 °C), and rev-vdW-DF2 by 0.30 eV (59%). A second check judged r²SCAN+rVV10's mean errors by pass marks that we fixed beforehand. Its measurements are mostly of small molecules, and its desorptions mostly of weakly bound ones, near 200 K. The 55 free-energy barriers to desorption from metals were 22% off, mostly too high, which passes, but is no better than guessing one value for all (rev-vdW-DF2 was 30% off, mostly too low, and misses). Without Au and Ag r²SCAN+rVV10's error is 32%, which would miss. The 31 on bare oxides and graphite were 18% off, which passes (rev-vdW-DF2 was 29% off, and misses). The 20 prefactors of desorption were 1.5 decades off, mostly too high, which only just passes, but is no better than guessing one value for all. The 16 free-energy barriers to a first reaction on metals were 26% off, mostly too low, which misses (rev-vdW-DF2 was 26% off, mostly too low, and misses). The 14 free-energy barriers to a layer's decomposition on metals were 51% off, mostly too high, which misses, and is no better than guessing one value for all (rev-vdW-DF2 was 50% off, and misses). The worst was four times too high, in a perfect layer that left its fragments no free site, and 3 more layers gave no value. The 10 chances that a precursor reacts at a collision were 4.2 decades off, too high in 8, which misses, and is no better than guessing one value for all (rev-vdW-DF2 was 4.0 decades off, too high in 8, and misses). About half of those references are our estimates from the dose that saturates a face, whereas the calculation is for its best site. The 12 chances that H₂ or CH₄ reacts at a collision with a metal were 1.6 decades off, too high in 12, which passes (rev-vdW-DF2 was 1.0 decades off, too high in 10, and passes). The 43 full layers' densities were 27% off, which misses. On metals the outcome was right for 42 of 43 molecules that react on heating, and 18 of 27 that leave whole, which misses. Another 5 of its slowest cases hadn't ended. No rate was checked for a precursor of Mo, Ru or Hf, on a native oxide, or for any precursor on a layer. The SiO₂ slab isn't in its lowest form. The values here count from the slab as it was prepared, unless they say otherwise.", "definitions": "Energies are electronic ones, in eV, with no zero-point term. A binding energy, a top and a reaction energy count from the surface and the molecule apart, and are negative where they lie lower. A reaction's top is its highest saddle, or what stands in for one, and its products may lie higher still. Its barrier is that top above the whole molecule's bound state, as it's given. No barrier was searched between that state and the gas or a path's start, so the desorption barrier is taken as the binding's size. A reaction's values are those of the site where its path was followed, and its product may lie lower at another. A table of the fastest reaction's rates takes each method's own fastest at each temperature. But on a layer each reaction's way in from the gas was followed too, and gives the top where it's the harder step. A star marks what is bound to the surface, and ·H a molecule or ligand that has taken up a hydrogen.", "rates": {"about": "Rates are by transition-state theory, from each named method's energies on r²SCAN+rVV10's structures, with a value for each temperature. The spread is the range of the methods' logarithms. rev-vdW-DF2 and optB88-vdW are close kin, so their agreement shows little. Gases are ideal, with their translation, rigid rotation, symmetry number and spin. Calculated vibrations are r²SCAN+rVV10's harmonic ones, of the whole molecule and of the surface's light atoms that it engages. A small imaginary one counts as real, and any under 50 cm⁻¹ is raised to that. Vibrations from the clean face are r²SCAN+rVV10's harmonic ones for the same sort of state without the inhibitor, so they leave out any entropy that crowding takes. Estimated vibrations come from a rule of ours, which turns a gas's rigid motions into soft vibrations and is fitted to calculated ones, so their prefactors are only typical ones. On 919 calculated states, most of them outside that fit, it misses the free energy's thermal part by 12% on average (about 13-fold in a rate at 280 °C), and by far more with bulky ligands, so it's shifted to match a like calculated state where there is one. Every site is taken to cover 0.2 nm², to match the calculated one, to ignore its neighbours and to trap each molecule that strikes it while it's empty. Desorption follows from that by detailed balance. “At once” marks a constant over kT/h, about 10¹³ s⁻¹, where this theory fails and no spread is given. A reaction's rate is how fast an unreacted site is converted for good, if that were its only reaction. A product can fall back until its by-product leaves, or until a further step uses it up, which is assumed to take a second. Only the time that a site spends unreacted is counted, so a rate can exceed that step's. A reaction with no barrier, whose product lies below the bound molecule, is taken straight from the gas, with no wait as that molecule, so its rate is an upper limit. An H atom that splits off an arriving molecule on a metal is assumed not to return. The rate includes the wait for a molecule, so it can't exceed the collisions, and methods that all reach that limit may still differ on the barrier. Tunnelling, other conformers and a weakly bound molecule's free gliding are left out, so the spread isn't the whole error. These are single steps on an ideal face, and not rates of growth.", "celsius": [150, 250, 350], "pressures_Pa": {"precursor": 10, "inhibitor": 100}}, "surfaces": {"W(110)": {"is": "bare W(110)", "work_function_eV": {"r²SCAN+rVV10": 4.99}}, "SiO₂": {"is": "amorphous SiO₂ with 4.1 OH per nm²", "note": "This is one patch of 1.5 nm² of one glass, whose sites differ from each other and from other patches'. It has strained small rings, and hollows about 5 Å deep.", "slab's_band_edges_from_the_vacuum_eV": {"r²SCAN+rVV10": {"highest_filled": -8.15, "lowest_empty": -1.93}, "HSE06-D3(BJ)": {"highest_filled": -9.09, "lowest_empty": -1.75}}}}, "precursor_on_the_clean_surfaces": {"W(110)": {"cell": "1.13 nm², 64 atoms before the gas, 3×3 k-points and 510 eV", "whole_molecule": {"held_by": "4 bonds between its Hf and the face's W and 3 bonds between its Cl and the face's W", "shortest_distances_Å": {"its Hf to the face's W": 2.76, "its Cl to the face's W": 2.51}, "its_most_stretched_bond": "Hf–Cl, by 10%", "bader_charge_of_the_bound_molecule_e": -0.65, "binding_energy_eV": {"r²SCAN+rVV10": -3.09, "rev-vdW-DF2": -2.74, "optB88-vdW": -2.7, "spread": "0.39 eV (13%)"}, "vibrations": "calculated", "desorption": {"log10_prefactor_per_second_at_250_C": 17.4, "log10_rate_constant_per_second": {"r²SCAN+rVV10": [-18.1, -11.3, -6.7], "rev-vdW-DF2": [-14.0, -8.0, -3.9], "optB88-vdW": [-13.5, -7.6, -3.6], "spread": [4.6, 3.7, 3.1]}}}, "fastest_reaction_by_r²SCAN+rVV10_at_250_C": {"equation": "HfCl₄ → HfCl₃* + Cl*", "doubts": ["Some of these results are doubtful; see the notes after them."], "sort": "scission of its Hf–Cl bond", "lengths_at_its_top_Å": {"Hf–Cl, parting": 3.27}, "bader_charge_of_the_gas's_atoms_at_its_end_e": -1.16, "barrier_eV": {"r²SCAN+rVV10": 0.07, "rev-vdW-DF2": 0.12, "optB88-vdW": 0.26, "spread": "0.19 eV"}, "top_eV": {"r²SCAN+rVV10": -3.02, "rev-vdW-DF2": -2.62, "optB88-vdW": -2.44, "spread": "0.58 eV (19%)"}, "reaction_energy_eV": {"rev-vdW-DF2": -2.66, "optB88-vdW": -2.48}, "vibrations": "calculated", "log10_prefactor_per_second_at_250_C": 12.2, "notes_on_the_results": {"doubts": ["By r²SCAN+rVV10 at 250 °C its product mostly falls back, so its rate rests on the assumed further step, and would be higher if that is quicker, as when its parts move apart on the metal or one of them desorbs."]}}, "log10_rate_of_the_fastest_reaction_per_site_per_second": {"r²SCAN+rVV10": [-0.8, -0.7, -0.6], "rev-vdW-DF2": [-1.3, -1.1, -1.0], "optB88-vdW": [-3.1, -2.6, -2.2], "spread": [2.3, 1.9, 1.6]}}, "SiO₂": {"cell": "1.45 nm², 101 atoms before the gas, 1×1 k-points and 540 eV", "whole_molecule": {"held_by": "2 bonds between its Hf and the face's O and 2 hydrogen bonds between its Cl and the face's H", "shortest_distances_Å": {"its Hf to the face's O": 2.32, "its Cl to the face's H": 2.36}, "its_most_stretched_bond": "Hf–Cl, by 6%", "bader_charge_of_the_bound_molecule_e": -0.04, "binding_energy_eV": {"r²SCAN+rVV10": -1.32, "rev-vdW-DF2": -1.03, "optB88-vdW": -1.28, "HSE06-D3(BJ)": -1.36, "ωB97M-V": -1.44, "spread": "0.41 eV (31%)"}, "vibrations": "calculated", "desorption": {"log10_prefactor_per_second_at_250_C": 17.4, "log10_rate_constant_per_second": {"r²SCAN+rVV10": [3.0, 5.7, 7.6], "rev-vdW-DF2": [6.4, 8.5, 9.9], "optB88-vdW": [3.5, 6.2, 8.0], "HSE06-D3(BJ)": [2.5, 5.4, 7.3], "ωB97M-V": [1.6, 4.6, 6.7], "spread": [4.8, 3.9, 3.2]}}}, "fastest_reaction_by_r²SCAN+rVV10_at_250_C": {"equation": "O–H* + HfCl₄ → O–HfCl₃* + HCl", "sort": "exchange of its Cl with the face's O–H", "lengths_at_its_top_Å": {"O–H, parting": 1.39, "H–Cl, forming": 1.43, "Hf–O, forming": 2.1}, "barrier_eV": {"r²SCAN+rVV10": 0.59, "rev-vdW-DF2": 0.57, "optB88-vdW": 0.59, "HSE06-D3(BJ)": 0.63, "ωB97M-V": 0.72, "spread": "0.15 eV (25%)"}, "top_eV": {"r²SCAN+rVV10": -0.73, "rev-vdW-DF2": -0.47, "optB88-vdW": -0.69, "HSE06-D3(BJ)": -0.73, "ωB97M-V": -0.72, "spread": "0.26 eV (36%)"}, "reaction_energy_with_the_by_product_in_the_gas_eV": {"r²SCAN+rVV10": -0.56, "rev-vdW-DF2": -0.43, "optB88-vdW": -0.59, "HSE06-D3(BJ)": -0.66, "ωB97M-V": -0.67, "spread": "0.24 eV (43%)"}, "desorption_barrier_of_the_by_product_eV": {"r²SCAN+rVV10": 0.5, "rev-vdW-DF2": 0.4, "optB88-vdW": 0.49, "HSE06-D3(BJ)": 0.43, "ωB97M-V": 0.49, "spread": "0.10 eV (20%)"}, "vibrations": "calculated", "log10_prefactor_per_second_at_250_C": 12.5}, "log10_rate_of_the_fastest_reaction_per_site_per_second": {"r²SCAN+rVV10": [4.2, 4.1, 4.0], "rev-vdW-DF2": [4.1, 3.7, 3.1], "optB88-vdW": [4.2, 4.1, 4.0], "HSE06-D3(BJ)": [4.2, 4.1, 4.0], "ωB97M-V": [4.1, 4.1, 4.0], "spread": [0.1, 0.4, 0.9]}}}, "inhibitor_on_the_clean_surfaces": {"W(110)": {"cell": "1.13 nm², 64 atoms before the gas, 3×3 k-points and 510 eV", "whole_molecule": {"held_by": "7 bonds between its C and the face's W and 2 bonds between its N and the face's W", "shortest_distances_Å": {"its C to the face's W": 2.13, "its N to the face's W": 2.12}, "its_most_stretched_bond": "C–N, by 8%", "bader_charge_of_the_bound_molecule_e": -1.22, "binding_energy_eV": {"r²SCAN+rVV10": -4.06, "rev-vdW-DF2": -3.54, "optB88-vdW": -3.38, "spread": "0.68 eV (17%)"}, "vibrations": "calculated", "desorption": {"log10_prefactor_per_second_at_250_C": 20.0, "log10_rate_constant_per_second": {"r²SCAN+rVV10": [-28.5, -19.2, -12.9], "rev-vdW-DF2": [-22.3, -14.2, -8.7], "optB88-vdW": [-20.4, -12.7, -7.4], "spread": [8.1, 6.5, 5.5]}}}, "fastest_reaction_by_r²SCAN+rVV10_at_250_C": {"equation": "IiPr → C₉H₁₅N₂* + H*, by C–H scission", "sort": "scission of one of its C–H bonds", "lengths_at_its_top_Å": {"C–H, parting": 1.46}, "bader_charge_of_the_gas's_atoms_at_its_end_e": -2.03, "barrier_eV": {"r²SCAN+rVV10": 0.52, "rev-vdW-DF2": 0.51, "optB88-vdW": 0.59, "spread": "0.08 eV (15%)"}, "top_eV": {"r²SCAN+rVV10": -3.53, "rev-vdW-DF2": -3.03, "optB88-vdW": -2.79, "spread": "0.74 eV (21%)"}, "reaction_energy_eV": {"r²SCAN+rVV10": -4.52, "rev-vdW-DF2": -3.93, "optB88-vdW": -3.73, "spread": "0.79 eV (17%)"}, "vibrations": "calculated", "log10_prefactor_per_second_at_250_C": 12.6}, "log10_rate_of_the_fastest_reaction_per_site_per_second": {"r²SCAN+rVV10": [5.3, 5.3, 5.2], "rev-vdW-DF2": [5.3, 5.3, 5.2], "optB88-vdW": [5.3, 5.3, 5.2], "spread": [0.0, 0.0, 0.0]}}, "SiO₂": {"cell": "1.45 nm², 101 atoms before the gas, 1×1 k-points and 540 eV", "whole_molecule": {"held_by": "1 bond between its C and the face's Si", "shortest_distances_Å": {"its C to the face's Si": 1.94}, "bader_charge_of_the_bound_molecule_e": 0.11, "binding_energy_eV": {"r²SCAN+rVV10": -1.64, "rev-vdW-DF2": -1.61, "optB88-vdW": -1.89, "HSE06-D3(BJ)": -1.73, "ωB97M-V": -1.66, "spread": "0.28 eV (17%)"}, "vibrations": "calculated", "desorption": {"log10_prefactor_per_second_at_250_C": 18.3, "log10_rate_constant_per_second": {"r²SCAN+rVV10": [0.4, 3.9, 6.2], "rev-vdW-DF2": [0.9, 4.2, 6.5], "optB88-vdW": [-2.5, 1.5, 4.2], "HSE06-D3(BJ)": [-0.5, 3.1, 5.5], "ωB97M-V": [0.3, 3.8, 6.1], "spread": [3.4, 2.7, 2.3]}}}, "fastest_reaction_by_r²SCAN+rVV10_at_250_C": {"equation": "O–H* + IiPr → O* and (IiPr·H)*", "doubts": ["Some of these results are doubtful; see the notes after them."], "sort": "protonation of its carbene by the face's O–H", "bader_charge_of_the_gas's_atoms_at_its_end_e": 0.7, "reaction_energy_eV": {"r²SCAN+rVV10": -2.43, "rev-vdW-DF2": -2.38, "optB88-vdW": -2.75, "HSE06-D3(BJ)": -2.48, "ωB97M-V": -2.36, "spread": "0.39 eV (16%)"}, "vibrations": "calculated", "notes_on_the_results": {"doubts": ["No barrier was found on the path to its product, so its rate is an upper limit."]}}, "log10_rate_of_the_fastest_reaction_per_site_per_second": {"r²SCAN+rVV10": [5.3, 5.3, 4.6], "rev-vdW-DF2": [5.3, 5.3, 4.3], "optB88-vdW": [5.3, 5.3, 5.2], "HSE06-D3(BJ)": [5.3, 5.3, 4.9], "ωB97M-V": [5.3, 5.3, 4.1], "spread": [0.0, 0.0, 1.1]}}}, "inhibitor_layers": {"W(110)": {"form": "a layer of C₉H₁₅N₂ from IiPr, held by C–W and N–W bonds (IiPr → C₉H₁₅N₂* + ½ H₂)", "molecules_in_the_cell": 2, "molecules_per_nm2": 1.3, "height_Å": 4.9, "bonds_to_the_face": {"N–W": {"for_each_molecule": 2.0, "mean_Å": 2.13}, "C–W": {"for_each_molecule": 8.0, "mean_Å": 2.37}}, "share_of_the_face_hidden_from_above": 0.71, "widest_opening_from_above_Å": 3.4, "widest_opening_with_one_missing_Å": 6.7, "energy_of_adding_the_first_eV": {"r²SCAN+rVV10": -3.84, "rev-vdW-DF2": -3.42, "optB88-vdW": -3.24, "spread": "0.60 eV (16%)"}}, "SiO₂": {"form": "a layer of C₉H₁₇N₂ from IiPr, in place of some of the face's H (IiPr + H* → C₉H₁₇N₂*)", "doubts": ["Some of these results are doubtful; see the notes after them."], "molecules_in_the_cell": 1, "molecules_per_nm2": 0.7, "height_Å": 3.5, "share_of_the_face_hidden_from_above": 0.36, "widest_opening_from_above_Å": 8.3, "face's_protons_left_in_the_cell": {"O–H": 5}, "energy_of_adding_the_first_eV": {"r²SCAN+rVV10": -2.48, "rev-vdW-DF2": -2.45, "optB88-vdW": -2.82, "HSE06-D3(BJ)": -2.54, "ωB97M-V": -2.44, "spread": "0.38 eV (15%)"}, "notes_on_the_results": {"doubts": ["The layer that we call full hides 36% of the face, not counting the face's own groups, and has an opening 8.3 Å wide. One more molecule can be added, and only our criterion on its energy stops the layer there."]}}}, "precursor_on_a_full_layer": {"W(110)": {"cell": "1.48 nm², with 136 atoms in the slab and its layer, 2×2 k-points and a cutoff of 510 eV", "not_searched": ["No further reaction was searched, since in the learned potential the precursor reacts freely with the face itself."], "whole_molecule": {"held_by": "bonding of its Hf to the face's W and bonding of its Cl to the face's W", "shortest_distances_Å": {"its Cl to the face's W": 2.55, "its Hf to the face's W": 2.75}, "height_of_its_Hf_above_the_undisturbed_layer's_highest_heavy_atom_Å": -2.3, "bader_charge_of_the_bound_molecule_e": -0.91, "binding_energy_eV": {"r²SCAN+rVV10": -2.37, "rev-vdW-DF2": -2.07, "optB88-vdW": -2.15, "spread": "0.30 eV (13%)"}, "vibrations": "estimated", "desorption": {"log10_prefactor_per_second_at_250_C": 18.3, "log10_rate_constant_per_second": {"r²SCAN+rVV10": [-9.1, -3.9, -0.3], "rev-vdW-DF2": [-5.6, -1.0, 2.1], "optB88-vdW": [-6.6, -1.8, 1.4], "spread": [3.5, 2.9, 2.4]}}}, "fastest_reaction_by_r²SCAN+rVV10_at_250_C": {"equation": "HfCl₄ → HfCl₃* + Cl*", "doubts": ["Some of these results are doubtful; see the notes after them."], "sort": "scission of its Hf–Cl bond", "lengths_at_its_top_Å": {"Hf–Cl, parting": 2.76}, "barrier_eV": {"r²SCAN+rVV10": 0.03, "rev-vdW-DF2": 0.02, "optB88-vdW": 0.03, "spread": "0.01 eV"}, "top_eV": {"r²SCAN+rVV10": -2.34, "rev-vdW-DF2": -2.04, "optB88-vdW": -2.12, "spread": "0.30 eV (13%)"}, "reaction_energy_eV": {"r²SCAN+rVV10": -2.6, "rev-vdW-DF2": -2.26, "optB88-vdW": -2.29, "spread": "0.34 eV (13%)"}, "vibrations": "from the clean face and estimated", "log10_prefactor_per_second_at_250_C": 13.1, "notes_on_the_results": {"doubts": ["By r²SCAN+rVV10 at 250 °C its product mostly falls back, so its rate rests on the assumed further step, and would be higher if that is quicker."]}}, "log10_rate_of_the_fastest_reaction_per_site_per_second": {"r²SCAN+rVV10": [2.8, 2.3, 2.1], "rev-vdW-DF2": [2.3, 1.9, 1.7], "optB88-vdW": [1.6, 1.4, 1.2], "spread": [1.2, 0.9, 0.9]}}, "SiO₂": {"note": "These take the layer as given, though r²SCAN+rVV10 doesn't show it to stay at 350 °C.", "cell": "1.45 nm², with 128 atoms in the slab and its layer, 1×1 k-points and a cutoff of 540 eV", "doubts": ["Some of these results are doubtful; see the notes after them."], "not_searched": ["No attack on the inhibitor was searched, since none of the usual sorts suits it and this precursor."], "whole_molecule": {"held_by": "bonding of its Hf to the face's O and hydrogen bonding of its Cl to the face's H", "shortest_distances_Å": {"its Cl to the face's H": 1.97, "its Hf to the face's O": 1.99}, "height_of_its_Hf_above_the_undisturbed_layer's_highest_heavy_atom_Å": -0.8, "bader_charge_of_the_bound_molecule_e": -0.14, "binding_energy_eV": {"r²SCAN+rVV10": -2.53, "rev-vdW-DF2": -2.12, "optB88-vdW": -2.37, "HSE06-D3(BJ)": -2.53, "ωB97M-V": -2.69, "spread": "0.57 eV (23%)"}, "vibrations": "estimated", "desorption": {"log10_prefactor_per_second_at_250_C": 18.0, "log10_rate_constant_per_second": {"r²SCAN+rVV10": [-12.2, -6.4, -2.5], "rev-vdW-DF2": [-7.3, -2.5, 0.8], "optB88-vdW": [-10.3, -4.9, -1.2], "HSE06-D3(BJ)": [-12.2, -6.4, -2.5], "ωB97M-V": [-14.1, -8.0, -3.8], "spread": [6.8, 5.5, 4.6]}}}, "fastest_reaction_by_r²SCAN+rVV10_at_250_C": {"equation": "O–H* + HfCl₄ → O–HfCl₃* + HCl", "sort": "exchange of its Cl with the face's O–H", "lengths_at_its_top_Å": {"O–H, parting": 1.54, "H–Cl, forming": 1.38, "Hf–O, forming": 2.07}, "barrier_eV": {"r²SCAN+rVV10": 1.18, "rev-vdW-DF2": 1.08, "optB88-vdW": 1.08, "HSE06-D3(BJ)": 1.22, "ωB97M-V": 1.24, "spread": "0.16 eV (14%)"}, "top_eV": {"r²SCAN+rVV10": -1.35, "rev-vdW-DF2": -1.04, "optB88-vdW": -1.28, "HSE06-D3(BJ)": -1.3, "ωB97M-V": -1.44, "spread": "0.40 eV (30%)"}, "reaction_energy_with_the_by_product_in_the_gas_eV": {"r²SCAN+rVV10": -1.82, "rev-vdW-DF2": -1.57, "optB88-vdW": -1.78, "HSE06-D3(BJ)": -1.91, "ωB97M-V": -2.01, "spread": "0.44 eV (24%)"}, "desorption_barrier_of_the_by_product_eV": {"r²SCAN+rVV10": 0.38, "rev-vdW-DF2": 0.35, "optB88-vdW": 0.41, "HSE06-D3(BJ)": 0.4, "ωB97M-V": 0.33, "spread": "0.08 eV (21%)"}, "vibrations": "from the clean face and estimated", "log10_prefactor_per_second_at_250_C": 13.1}, "log10_rate_of_the_fastest_reaction_per_site_per_second": {"r²SCAN+rVV10": [-0.8, 1.9, 3.5], "rev-vdW-DF2": [0.4, 2.8, 3.9], "optB88-vdW": [0.3, 2.7, 3.9], "HSE06-D3(BJ)": [-1.4, 1.4, 3.2], "ωB97M-V": [-1.6, 1.2, 3.1], "spread": [2.0, 1.6, 0.8]}, "notes_on_the_results": {"doubts": ["A proton of the surface has already moved in the bound state, from which no path was searched, so a barrier from it is an upper limit, and a rate that waits on it a lower one.", "Other bonds changed too, or an inhibitor was pushed up, and the energies include that."]}}}, "precursor_on_a_layer_with_one_molecule_missing": {"W(110)": {"cell": "1.48 nm², with 110 atoms in the slab and its layer, 2×2 k-points and a cutoff of 510 eV", "not_searched": ["No further reaction was searched, since in the learned potential the precursor reacts freely with the face itself."], "whole_molecule": {"held_by": "bonding of its Hf to the face's W and bonding of its Cl to the face's W", "shortest_distances_Å": {"its Cl to the face's W": 2.6, "its Hf to the face's W": 2.54}, "height_of_its_Hf_above_the_undisturbed_layer's_highest_heavy_atom_Å": -1.3, "bader_charge_of_the_bound_molecule_e": -0.95, "binding_energy_eV": {"r²SCAN+rVV10": -3.27, "rev-vdW-DF2": -2.89, "optB88-vdW": -2.94, "spread": "0.38 eV (12%)"}, "vibrations": "estimated", "desorption": {"log10_prefactor_per_second_at_250_C": 18.3, "log10_rate_constant_per_second": {"r²SCAN+rVV10": [-20.0, -12.6, -7.7], "rev-vdW-DF2": [-15.4, -9.0, -4.6], "optB88-vdW": [-16.0, -9.4, -5.0], "spread": [4.6, 3.6, 3.1]}}}, "fastest_reaction_by_r²SCAN+rVV10_at_250_C": {"equation": "HfCl₄ → its products* (Hf–Cl parted)", "doubts": ["Some of these results are doubtful; see the notes after them."], "sort": "the reaction of a pose as DFT relaxed it", "reaction_energy_eV": {"r²SCAN+rVV10": -3.08, "rev-vdW-DF2": -2.7, "optB88-vdW": -2.65, "spread": "0.43 eV (14%)"}, "vibrations": "estimated", "notes_on_the_results": {"doubts": ["No barrier was found on the path to its product. By r²SCAN+rVV10 at 250 °C its product mostly falls back, so its rate rests on the assumed further step, and would be higher if that is quicker.", "That nothing hinders its way from the gas is the learned potential's finding alone."]}}, "log10_rate_of_the_fastest_reaction_per_site_per_second": {"r²SCAN+rVV10": [-2.3, -1.8, -1.4], "rev-vdW-DF2": [-2.3, -1.8, -1.4], "optB88-vdW": [-3.5, -2.7, -2.2], "spread": [1.2, 0.9, 0.8]}}, "SiO₂": "The cell holds one molecule, so this is the clean surface."}, "comparison": {"about": "These are calculated steps on ideal slabs, and no forecast of whether or where a film grows, even where the methods agree. A rule that we built on such steps called 22 of 50 published cases of selective deposition rightly (44%), where always saying “no selectivity” gets 25. What follows comes from the same states as the rates above. The precursor's uptake is how often an empty site gains it for at least a second. Where the bound molecule stays that long, every collision is assumed to count, less any that a calculated saddle before that state turns back. Otherwise it's the collisions times the chance of its likeliest reaction that leaves its central atom there. It has a range where a product can fall back or carry that atom off, or where the whole molecule, if it ignored its neighbours, would fill most sites but leaves within a second, as the further step that uses that state up takes a second or no time. Where r²SCAN+rVV10 has a by-product leave within that second, its calculated exit is the further step, and gives no range. By our own criterion the inhibitor stays where a lone molecule takes the layer's form within 100 s at 100 Pa, and then can't return to the gas within a second. A form that loses an H to a metal, or an acidic one to a bare metallic nitride's N or a metal's adsorbed O (whose hop to the metal is assumed), stays instead unless it's over 0.2 eV uphill in free energy, with that H adsorbed or gone as H₂ at 0.1 Pa, and always where we lack the H's energy. The layer is then taken to be complete, unless heat removes one of its molecules, or takes one over the top of a scission on a metal (other than a β hydrogen's), within a second, which may only thin it, and the precursor then has no rate. Nor has it where a form that wouldn't last crosses such a top, or loses one of two fragments other than H, sooner than it returns to the gas. Otherwise, where no form stays the surface is taken to be clean, though a few molecules may still break there, and where only another form does, whose layer wasn't calculated, the precursor has no rate. A layer is full by our own cut-off on what a further molecule gains, and a missing molecule's site is as it was before the inhibitor came. Further bonds, cross-links and reactions of a molecule's leftover ligands are left out, and only a few sorts of loss were searched. A form that has given off a by-product is assumed not to return, though on a hydroxylated oxide it might, by taking a neighbouring OH's proton.", "the_inhibitor's_fate": {"W(110)": {"note": "These leave out its decomposition, which has no calculated rate.", "r²SCAN+rVV10": ["stays unless it decomposes", "stays unless it decomposes", "stays unless it decomposes"], "rev-vdW-DF2": ["stays unless it decomposes", "stays unless it decomposes", "stays unless it decomposes"], "optB88-vdW": ["stays unless it decomposes", "stays unless it decomposes", "stays unless it decomposes"]}, "SiO₂": {"note": "These leave out its decomposition, which has no calculated rate.", "r²SCAN+rVV10": ["stays", "stays", "doesn't stay"], "rev-vdW-DF2": ["stays", "stays", "doesn't stay"], "optB88-vdW": ["stays", "stays", "stays"], "HSE06-D3(BJ)": ["stays", "stays", "has no known fate (its layer's energies and a lone molecule's disagree)"], "ωB97M-V": ["stays", "stays", "doesn't stay"]}}, "log10_of_the_precursor's_uptake_on_W(110)_over_that_on_SiO₂": {"without the inhibitor": {"r²SCAN+rVV10": [0.0, 0.0, 0.0], "rev-vdW-DF2": [0.1, 0.4, 1.0], "optB88-vdW": [0.0, 0.0, 0.1], "spread": [0.1, 0.4, 1.0]}}, "at_250_C": {"the inhibitor": "By r²SCAN+rVV10, on W(110) the inhibitor stays unless it decomposes, and on SiO₂ it stays. On W(110) one more molecule would still lower the free energy, by about 0.8 eV, so a real layer may be denser, and may block better. On W(110) no rate is given for the layer's loss by heat or H₂O. On SiO₂ one more molecule would still lower the free energy, by about 0.2 eV, so a real layer may be denser, and may block better. On SiO₂ the layer that we call full hides only 36% of the face, not counting any groups of the face's own. On SiO₂ no rate is given for the layer's loss by heat or H₂O.", "without the inhibitor": "By r²SCAN+rVV10, on W(110) the precursor binds by 3.1 eV and stays, and is assumed to be taken up at every collision, which is an upper limit, as any barrier on its way in is left out. On SiO₂ the precursor is taken up by reacting (O–H* + HfCl₄ → O–HfCl₃* + HCl), at about 10^4 s⁻¹. Its calculated uptake is within tenfold on the two by all 3 methods. It's over 1 s⁻¹ on both by all 3 methods."}}}